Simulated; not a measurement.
{"formula": "Y2PdPt4Ga3", "space_group": "P-4m2", "property": "Bader charges", "method": {"name": "r²SCAN, with Bader's analysis of the density", "program": "our DFT code", "known_error": "In our tests on over 100 crystals, our DFT code's and VASP's mean charges of an element differed by 0.01 e in the median, and by about 0.3 e at most, in perchlorates, where our DFT code's match a calculation with all the electrons."}, "notes": ["Sites are numbered by element in the order of the structure's list, and are given only where an element's atoms differ by 0.05 e or more.", "A Bader charge is not an oxidation state: in a salt it's usually smaller, and in an alloy it also counts how the atoms share the space.", "Our own script averages the atoms' charges, and gives any maximum of the density on a bond between two like atoms of a non-metal or metalloid to those atoms.", "Electrons between the atoms, as in an electride, count as an atom's unless the density has a maximum there.", "The values leave out spin–orbit coupling."], "structure": {"cell": {"a": 4.006, "c": 11.41}, "sites": [["Y", "2g", 0, 0.5, 0.2447], ["Pd", "1a", 0, 0, 0], ["Pt", "1c", 0.5, 0.5, 0.5], ["Pt", "1d", 0, 0, 0.5], ["Pt", "2g", 0, 0.5, 0.8437], ["Ga", "1b", 0.5, 0.5, 0], ["Ga", "2g", 0, 0.5, 0.6309]], "relaxed_in": "r²SCAN", "starting_structure": "a calculated one from the Alexandria database"}, "values": {"mean_charges_e": {"Y": 1.86, "Pd": -0.39, "Pt": -1.18, "Ga": 0.46}, "charges_of_unlike_sites_e": {"Pt1": -0.91, "Pt2": -0.91, "Pt3": -1.44}, "mean_basin_volumes_Å3": {"Y": 15.2, "Pd": 18.7, "Pt": 23.1, "Ga": 13.8}}, "ground_state": {"method": "r²SCAN", "program": "our DFT code", "energy_above_hull_meV_per_atom": 71, "magnetic_order": "none"}, "run_times": {"this_property": ["Our DFT code, r²SCAN single point with Bader charges (10 atoms, 432 k-points): 69 s on 4 vCPUs (Intel Xeon)."]}}